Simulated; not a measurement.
{"formula": "BaLa2Mg", "space_group": "P4mm", "property": "relaxed structure and formation energy", "method": {"name": "r²SCAN", "program": "dft", "known_error": "On alloys and other crystals with few anions or none in our tests, it missed measured formation enthalpies by 0.05 eV per atom and volumes by 1.5% on average. Its competing phases and elements may have used any of our builds. Put on one zero, their energies agreed within 0.13 meV per atom in nine of ten, but about one magnetic run in fifty ended in another state."}, "notes": ["A learned potential took the relaxation's first steps, and DFT finished it. No distortion of lower symmetry was looked for, except any that an order of spins or orbitals brings, so the crystal may be unstable against one.", "The hull is built from a list of measured and predicted phases of these elements, in the same method. Most of those were relaxed by a learned potential and then loosely by DFT, which in a few left the potential's cell as it was.", "The states at the Fermi level are averaged over about 0.1 eV.", "A label such as La1 counts that element's sites, in the structure's order.", "The formation energy is relative to bcc Ba, double hcp La and hcp Mg.", "Our list of phases has no other structure of this formula, so none was compared.", "r²SCAN can give a metal moments that are too large, or that the real one lacks, and can choose the wrong order."], "values": {"formation_energy_eV_per_atom": 0.01, "energy_above_hull_meV_per_atom": 79, "cohesive_energy_eV_per_atom": 2.89, "band_gap_eV": 0.0, "states_at_fermi_level_per_eV_per_atom": 0.89, "unenhanced_sommerfeld_coefficient_mJ_per_K2_per_mol_of_atoms": 2.11, "density_g_per_cm3": 4.53, "volume_Å3_per_atom": 40.3, "magnetic_order": "ferromagnetic", "kind_of_order_is_decided_in_this_method": true, "net_moment_μB_per_formula_unit": 0.84, "dimensions_of_bonding": 3, "is_polar": true, "nearest_neighbours_Å": {"La–Mg": 3.43, "La–La": 3.66, "Ba–Mg": 3.76}, "neighbours": {"Ba": "4 Mg at 3.76 Å, 4 Ba at 4.01 Å and 5 La (4 at 4.37 and 1 at 4.40 Å)", "La1": "4 Mg at 3.43 Å and 8 La (4 at 3.66 and 4 at 4.01 Å)", "La2": "8 La (4 at 3.66 and 4 at 4.01 Å), 1 Mg at 4.24 Å and 4 Ba at 4.37 Å", "Mg": "4 La at 3.43 Å and 4 Ba at 3.76 Å"}, "energy_above_that_mixture_meV_per_atom": 79}, "structure": {"cell": {"a": 4.007, "c": 10.041}, "sites": [["Ba", "1a", 0, 0, 0], ["La", "1a", 0, 0, 0.4379], ["La", "1b", 0.5, 0.5, 0.6688], ["Mg", "1b", 0.5, 0.5, 0.2461]], "relaxed_in": "r²SCAN", "before_relaxation": {"source": "a calculated one from the Alexandria database", "space_group": "P4mm", "cell": {"a": 3.946, "c": 10.037}, "sites": [["Ba", "1a", 0, 0, 0], ["La", "1a", 0, 0, 0.451], ["La", "1b", 0.5, 0.5, 0.6838], ["Mg", "1b", 0.5, 0.5, 0.2495]]}}, "run_times": {"relaxation_and_ground_state": ["The learned potential PET-MAD, first guess at the structure, which DFT may not use (4 atoms): 13 s on 4 vCPUs (AMD EPYC).", "r²SCAN single point, 11 runs: from 8 s (4 atoms, 196 k-points, light settings) to 58 s (8 atoms, 108 k-points, spin-polarised, light settings) on 4 vCPUs (Intel Xeon), summing to 5.3 min.", "r²SCAN single point (16 atoms, 64 k-points, spin-polarised, light settings): 52 s on 16 vCPUs (Intel Xeon).", "r²SCAN relaxation (4 atoms, 256 k-points, spin-polarised, 6 steps): 92 s on 4 vCPUs (Intel Xeon).", "r²SCAN relaxation, 2 runs (spin-polarised): 80 s (4 atoms, 1,296 k-points, 5 steps) and 2.7 min (8 atoms, 648 k-points, 7 steps) on 16 vCPUs (Intel Xeon).", "r²SCAN single point with band energies (4 atoms, 1,296 k-points, bands at 148 k-points, spin-polarised): 51 s on 16 vCPUs (Intel Xeon).", "Together these used 2.0 vCPU-hours."]}}